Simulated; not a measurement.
{"formula": "Ba2InSbO", "space_group": "P2_1/m", "property": "Bader charges", "method": {"name": "r²SCAN+rVV10, with Bader's analysis of the density", "program": "our DFT code", "known_error": "In our tests on over 100 crystals, our DFT code's and VASP's mean charges of an element differed by 0.01 e in the median, and by about 0.3 e at most, in perchlorates, where our DFT code's match a calculation with all the electrons."}, "notes": ["Sites are numbered by element in the order of the structure's list, and are given only where an element's atoms differ by 0.05 e or more.", "A Bader charge is not an oxidation state: in a salt it's usually smaller, and in an alloy it also counts how the atoms share the space.", "Our own script averages the atoms' charges, and gives any maximum of the density on a bond between two like atoms of a non-metal or metalloid to those atoms.", "The values leave out spin–orbit coupling.", "The remaining notes are on the crystal's structure and ground state.", "The gap of an oxide of Zn, Cd, In or tetravalent Sn in r²SCAN+rVV10 is often half the real one."], "structure": {"cell": {"a": 7.034, "b": 4.582, "c": 10.242, "beta": 104.78}, "sites": [["Ba", "2e", 0.1768, 0.25, 0.395], ["Ba", "2e", 0.7092, 0.25, 0.9151], ["In", "2e", 0.6479, 0.25, 0.3285], ["Sb", "2e", 0.1793, 0.25, 0.7939], ["O", "2e", 0.3454, 0.25, 0.212]], "relaxed_in": "r²SCAN+rVV10", "starting_structure": "a calculated one from the Alexandria database"}, "values": {"mean_charges_e": {"Ba": 1.36, "In": 0.09, "Sb": -1.42, "O": -1.39}, "charges_of_unlike_sites_e": {"Ba1": 1.3, "Ba2": 1.42}, "mean_basin_volumes_Å3": {"Ba": 29.9, "In": 33.1, "Sb": 48.6, "O": 18.0}}, "ground_state": {"method": "r²SCAN+rVV10", "program": "our DFT code", "energy_above_hull_meV_per_atom": 45, "magnetic_order": "none"}, "run_times": {"this_property": ["Our DFT code, r²SCAN+rVV10 single point with Bader charges (10 atoms, 120 k-points): 12 s on 16 vCPUs (AMD EPYC)."]}}